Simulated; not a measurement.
{"series": "Ions by the loss of EtCp from Co(EtCp)X, in the gas", "what_changes": "the ligand X", "about": "These values are gathered from the members' own records, and the series may have further members that aren't given here. A pair of members is compared in the methods that have both. The methods disagree on it if two put it in opposite orders, each by more than any stated margin, and it's otherwise too close to tell if one is within that margin. Signs are counted likewise. A percentage is null where the mean size is within the margin. Agreement between methods doesn't show that they're right.", "quantities": [{"quantity": "the threshold at 0 K of dissociative attachment, with the electron on what is lost, in eV", "methods_and_checks": ["A threshold is the least energy that an electron has to bring for the parts at rest, with no barrier or resonance calculated, and a negative one means that the step gives out energy. Single points in PySCF, in a triple-zeta basis with diffuse functions (quadruple zeta for CCSD(T)), on ωB97X-D3(BJ) structures, with a shared spin–orbit shift and, unless the value is vertical, zero-point energy. A member may never have been made. Each ion has the lowest form that any start reached. Other isomers weren't searched for, and may lie lower. Thresholds of attachment aren't checked against measurements."], "members": [{"member": "e⁻ + Co(EtCp)2 → Co(EtCp) + EtCp⁻ (X = EtCp, ethylcyclopentadienyl)", "ωB97M-V": 1.98, "PBE0-D3(BJ)": 2.0, "r²SCAN-D4": 2.48, "B2GP-PLYP-D3(BJ)": 2.1}, {"member": "e⁻ + Co(EtCp)H → CoH + EtCp⁻ (X = H)", "note": "ωB97M-V is 0.45 eV from CCSD(T) for this value, so the main value is unsure. In the reference determinant of CCSD(T), CoH is a mixture of spins (⟨S²⟩ is 2.36, against 2.00 for a pure triplet), which makes CCSD(T) and B2GP-PLYP-D3(BJ) less sure. Its own record has more doubts.", "ωB97M-V": 1.47, "PBE0-D3(BJ)": 1.58, "r²SCAN-D4": 1.62, "B2GP-PLYP-D3(BJ)": 1.96, "CCSD(T)": 1.92}, {"member": "e⁻ + Co(EtCp)F → CoF + EtCp⁻ (X = F)", "note": "The methods disagree on the spin of CoF: the quintet is lower in B2GP-PLYP-D3(BJ), by up to 0.10 eV. The relaxed CoF is taken as the triplet in every method. In ωB97M-V, CoF is a mixture of spins (⟨S²⟩ is 2.34, against 2.00 for a pure triplet), and no energy is corrected for that.", "ωB97M-V": 1.82, "PBE0-D3(BJ)": 1.9, "r²SCAN-D4": 1.96, "B2GP-PLYP-D3(BJ)": 1.96}, {"member": "e⁻ + Co(EtCp)(OH) → Co(OH) + EtCp⁻ (X = OH, hydroxo)", "note": "In ωB97M-V, Co(OH) is a mixture of spins (⟨S²⟩ is 2.29, against 2.00 for a pure triplet), and no energy is corrected for that.", "ωB97M-V": 1.76, "PBE0-D3(BJ)": 1.83, "r²SCAN-D4": 1.86, "B2GP-PLYP-D3(BJ)": 1.93}], "agreement": {"margin": 0.05, "all methods": {"on_each_member's_sign": {"agree": 4, "disagree": 0}, "on_each_pair's_order": {"agree": 3, "disagree": 0, "too_close_to_tell": 3}}, "PBE0-D3(BJ) against ωB97M-V": {"on_each_member's_sign": {"agree": 4, "disagree": 0}, "on_each_pair's_order": {"agree": 6, "disagree": 0}, "mean_difference": 0.07, "mean_absolute_difference_as_percent_of_the_mean_size": 4.0, "mean_absolute_difference_in_changes_between_members_as_percent_of_their_mean_size": 17.6}, "r²SCAN-D4 against ωB97M-V": {"on_each_member's_sign": {"agree": 4, "disagree": 0}, "on_each_pair's_order": {"agree": 6, "disagree": 0}, "mean_difference": 0.223, "mean_absolute_difference_as_percent_of_the_mean_size": 12.7, "mean_absolute_difference_in_changes_between_members_as_percent_of_their_mean_size": 76.1}, "B2GP-PLYP-D3(BJ) against ωB97M-V": {"on_each_member's_sign": {"agree": 4, "disagree": 0}, "on_each_pair's_order": {"agree": 3, "disagree": 0, "too_close_to_tell": 3}, "mean_difference": 0.23, "mean_absolute_difference_as_percent_of_the_mean_size": 13.1, "mean_absolute_difference_in_changes_between_members_as_percent_of_their_mean_size": 71.7}}}, {"quantity": "the threshold at 0 K of dissociative ionisation, in eV", "methods_and_checks": ["A threshold is the least energy that an electron has to bring for the parts at rest, with no barrier or resonance calculated, and a negative one means that the step gives out energy. Single points in PySCF, in a triple-zeta basis with diffuse functions (quadruple zeta for CCSD(T)), on ωB97X-D3(BJ) structures, with a shared spin–orbit shift and, unless the value is vertical, zero-point energy. A member may never have been made. Each ion has the lowest form that any start reached. Other isomers weren't searched for, and may lie lower. The check that follows covers only the members that are marked as within it. On 16 measured thresholds of dissociative ionisation (of halomethanes, three hydrides and three carbonyls), ωB97M-V is off by a mean of 0.25 eV (2.1%), which passes the limit of 3% that was set beforehand, as do its trends."], "members": [{"member": "e⁻ + Co(EtCp)2 → Co(EtCp)⁺ + EtCp + 2 e⁻ (X = EtCp, ethylcyclopentadienyl)", "ωB97M-V": 10.15, "PBE0-D3(BJ)": 10.01, "r²SCAN-D4": 10.49, "B2GP-PLYP-D3(BJ)": 10.68}, {"member": "e⁻ + Co(EtCp)H → CoH⁺ + EtCp + 2 e⁻ (X = H)", "ωB97M-V": 11.21, "PBE0-D3(BJ)": 11.15, "r²SCAN-D4": 11.38, "B2GP-PLYP-D3(BJ)": 11.19, "CCSD(T)": 11.56}, {"member": "e⁻ + Co(EtCp)F → CoF⁺ + EtCp + 2 e⁻ (X = F)", "ωB97M-V": 12.19, "PBE0-D3(BJ)": 12.14, "r²SCAN-D4": 12.33, "B2GP-PLYP-D3(BJ)": 12.16}, {"member": "e⁻ + Co(EtCp)(OH) → Co(OH)⁺ + EtCp + 2 e⁻ (X = OH, hydroxo)", "ωB97M-V": 11.46, "PBE0-D3(BJ)": 11.38, "r²SCAN-D4": 11.5, "B2GP-PLYP-D3(BJ)": 11.48}], "agreement": {"margin": 0.05, "all methods": {"on_each_member's_sign": {"agree": 4, "disagree": 0}, "on_each_pair's_order": {"agree": 6, "disagree": 0}}, "PBE0-D3(BJ) against ωB97M-V": {"on_each_member's_sign": {"agree": 4, "disagree": 0}, "on_each_pair's_order": {"agree": 6, "disagree": 0}, "mean_difference": -0.0825, "mean_absolute_difference_as_percent_of_the_mean_size": 0.7, "mean_absolute_difference_in_changes_between_members_as_percent_of_their_mean_size": 4.6}, "r²SCAN-D4 against ωB97M-V": {"on_each_member's_sign": {"agree": 4, "disagree": 0}, "on_each_pair's_order": {"agree": 6, "disagree": 0}, "mean_difference": 0.172, "mean_absolute_difference_as_percent_of_the_mean_size": 1.5, "mean_absolute_difference_in_changes_between_members_as_percent_of_their_mean_size": 14.6}, "B2GP-PLYP-D3(BJ) against ωB97M-V": {"on_each_member's_sign": {"agree": 4, "disagree": 0}, "on_each_pair's_order": {"agree": 6, "disagree": 0}, "mean_difference": 0.125, "mean_absolute_difference_as_percent_of_the_mean_size": 1.3, "mean_absolute_difference_in_changes_between_members_as_percent_of_their_mean_size": 27.0}}}, {"quantity": "the threshold at 0 K of dissociative attachment, with the electron on what remains, in eV", "methods_and_checks": ["A threshold is the least energy that an electron has to bring for the parts at rest, with no barrier or resonance calculated, and a negative one means that the step gives out energy. Single points in PySCF, in a triple-zeta basis with diffuse functions (quadruple zeta for CCSD(T)), on ωB97X-D3(BJ) structures, with a shared spin–orbit shift and, unless the value is vertical, zero-point energy. A member may never have been made. Each ion has the lowest form that any start reached. Other isomers weren't searched for, and may lie lower. Thresholds of attachment aren't checked against measurements."], "members": [{"member": "e⁻ + Co(EtCp)2 → Co(EtCp)⁻ + EtCp (X = EtCp, ethylcyclopentadienyl)", "ωB97M-V": 2.99, "PBE0-D3(BJ)": 2.81, "r²SCAN-D4": 3.06, "B2GP-PLYP-D3(BJ)": 3.05}, {"member": "e⁻ + Co(EtCp)H → CoH⁻ + EtCp (X = H)", "note": "The methods disagree on the spin of CoH⁻: the doublet is lower in B2GP-PLYP-D3(BJ), by up to 0.23 eV. The relaxed CoH⁻ is taken as the quartet in every method. ωB97M-V is 0.38 eV from CCSD(T) for this value, so the main value is unsure.", "ωB97M-V": 2.64, "PBE0-D3(BJ)": 2.55, "r²SCAN-D4": 2.44, "B2GP-PLYP-D3(BJ)": 2.99, "CCSD(T)": 3.01}, {"member": "e⁻ + Co(EtCp)F → CoF⁻ + EtCp (X = F)", "ωB97M-V": 2.07, "PBE0-D3(BJ)": 2.02, "r²SCAN-D4": 2.0, "B2GP-PLYP-D3(BJ)": 2.11}, {"member": "e⁻ + Co(EtCp)(OH) → Co(OH)⁻ + EtCp (X = OH, hydroxo)", "ωB97M-V": 2.34, "PBE0-D3(BJ)": 2.28, "r²SCAN-D4": 2.24, "B2GP-PLYP-D3(BJ)": 2.4}], "agreement": {"margin": 0.05, "all methods": {"on_each_member's_sign": {"agree": 4, "disagree": 0}, "on_each_pair's_order": {"agree": 6, "disagree": 0}}, "PBE0-D3(BJ) against ωB97M-V": {"on_each_member's_sign": {"agree": 4, "disagree": 0}, "on_each_pair's_order": {"agree": 6, "disagree": 0}, "mean_difference": -0.095, "mean_absolute_difference_as_percent_of_the_mean_size": 3.8, "mean_absolute_difference_in_changes_between_members_as_percent_of_their_mean_size": 13.7}, "r²SCAN-D4 against ωB97M-V": {"on_each_member's_sign": {"agree": 4, "disagree": 0}, "on_each_pair's_order": {"agree": 6, "disagree": 0}, "mean_difference": -0.075, "mean_absolute_difference_as_percent_of_the_mean_size": 4.4, "mean_absolute_difference_in_changes_between_members_as_percent_of_their_mean_size": 27.5}, "B2GP-PLYP-D3(BJ) against ωB97M-V": {"on_each_member's_sign": {"agree": 4, "disagree": 0}, "on_each_pair's_order": {"agree": 6, "disagree": 0}, "mean_difference": 0.127, "mean_absolute_difference_as_percent_of_the_mean_size": 5.1, "mean_absolute_difference_in_changes_between_members_as_percent_of_their_mean_size": 30.4}}}]}